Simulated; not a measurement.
{"formula": "KTi4Cl11", "space_group": "P1", "property": "orbital make-up of the electronic states", "method": {"name": "r²SCAN+U (U = 1.4 eV on Ti), with Löwdin's projections of the states", "program": "our DFT code", "known_error": "In our tests on eleven compounds of Cr to Ni, VASP's U, which acts on other orbitals than our DFT code's, gave the d states 1 to 9 points more of the valence edge, in one made the lowest empty state another band's, and moved the d states' centre up by up to 0.4 eV and the anion's p down by up to 0.6 in the five where those were compared, while another choice of orbitals often changes a share by 10 to 60% of itself."}, "notes": ["Our DFT code projects the states on free atoms' orbitals, made orthogonal by Löwdin's method, and our own script averages over energy, so counts and shares are approximate.", "A shell's centre is the mean energy of the middle 80% of its filled states, over all its element's atoms, and its marks are the means around their 10% and 90% points. Its count includes its share of the bonds, so a formally empty shell has one too.", "Energies are from the valence-band top, and states are counted down to −17 eV. A shell may have gaps between its marks, so its centre is a mean and needn't be a level. Weight in a distant band can pull a mark far out, and the centre too.", "The U lowers the filled states of the shell that it acts on and raises the empty ones, so these figures depend on its size.", "The shares of the highest filled and the lowest empty state are means over any states that are degenerate with them. Those within 0.3 eV can differ, since a flatter band nearby can outweigh that state.", "The rest of the states lies in shells that aren't named, such as most elements' outer s, or in no orbital, as between the atoms. Most metals' empty p shells aren't projected on, so their neighbours' counts and shares take in part of that weight.", "The remaining notes are on the crystal's structure and ground state.", "In our tests on five chlorides and bromides, the gap in r²SCAN with a U was up to 1.5 eV too narrow.", "r²SCAN+U can choose the wrong magnetic order, or give one to a crystal that really has none.", "With a U, an order of the d orbitals can distort a crystal far more than it really does."], "caution": "The crystal's structure or ground state is in some doubt; see the notes after the results.", "values": {"filled_shells": {"K 3p": {"electrons_per_atom": 6.0, "centre_eV": -14.46, "lower_mark_eV": -14.5, "upper_mark_eV": -14.4}, "Ti 3d": {"electrons_per_atom": 2.5, "centre_eV": -2.57, "lower_mark_eV": null, "upper_mark_eV": -0.2}, "Cl 3p": {"electrons_per_atom": 5.5, "centre_eV": -4.31, "lower_mark_eV": -5.6, "upper_mark_eV": -3.1}}, "shares_within_0.3_eV_of_the_valence_band_top_percent": {"Ti 3d": 88, "Cl 3p": 10, "the rest": 2}, "shares_within_0.3_eV_of_the_conduction_band_bottom_percent": {"Ti 3d": 89, "Cl 3p": 9, "the rest": 2}, "shares_of_the_highest_filled_state_percent": {"Ti 3d": 88, "Cl 3p": 11, "the rest": 1}, "shares_of_the_lowest_empty_state_percent": {"Ti 3d": 86, "Cl 3p": 13, "the rest": 1}, "other_spins_edge_below_the_valence_band_top_eV": 0.0, "other_spins_edge_above_the_conduction_band_bottom_eV": 0.26, "top_and_bottom_have_opposite_spins": true}, "structure": {"cell": {"a": 7.181, "b": 12.625, "c": 18.098, "alpha": 89.29, "beta": 89.68, "gamma": 89.95}, "sites": [["K", "1a", 0, 0, 0], ["K", "1a", 0.0054, 0.5, 0.9963], ["K", "1a", 0.4963, 0.0725, 0.4979], ["K", "1a", 0.5035, 0.5725, 0.5069], ["Ti", "1a", 0.0012, 0.2113, 0.58], ["Ti", "1a", 0.0032, 0.2115, 0.416], ["Ti", "1a", 0.0031, 0.7121, 0.5841], ["Ti", "1a", 0.2411, 0.287, 0.7491], ["Ti", "1a", 0.2484, 0.7866, 0.7507], ["Ti", "1a", 0.2516, 0.2866, 0.2481], ["Ti", "1a", 0.2543, 0.7868, 0.2503], ["Ti", "1a", 0.4995, 0.3617, 0.0802], ["Ti", "1a", 0.4992, 0.8616, 0.9182], ["Ti", "1a", 0.5011, 0.3619, 0.9159], ["Ti", "1a", 0.5031, 0.8611, 0.0831], ["Ti", "1a", 0.748, 0.7878, 0.7521], ["Ti", "1a", 0.7514, 0.2867, 0.2481], ["Ti", "1a", 0.7542, 0.7855, 0.2518], ["Ti", "1a", 0.7609, 0.2869, 0.7492], ["Ti", "1a", 0.9999, 0.7115, 0.4195], ["Cl", "1a", 0.001, 0.5564, 0.5033], ["Cl", "1a", 0.0017, 0.0557, 0.4997], ["Cl", "1a", 0.0107, 0.8702, 0.3298], ["Cl", "1a", 0.0183, 0.7016, 0.1797], ["Cl", "1a", 0.2373, 0.2944, 0.4974], ["Cl", "1a", 0.2386, 0.7932, 0.5002], ["Cl", "1a", 0.2442, 0.1372, 0.6601], ["Cl", "1a", 0.2459, 0.6372, 0.3396], ["Cl", "1a", 0.2482, 0.6352, 0.6612], ["Cl", "1a", 0.2494, 0.1348, 0.34], ["Cl", "1a", 0.253, 0.437, 0.838], ["Cl", "1a", 0.2536, 0.4384, 0.1563], ["Cl", "1a", 0.2539, 0.9372, 0.8412], ["Cl", "1a", 0.2574, 0.9377, 0.1628], ["Cl", "1a", 0.264, 0.7804, 0.0029], ["Cl", "1a", 0.2657, 0.2784, 0.999], ["Cl", "1a", 0.4891, 0.871, 0.3224], ["Cl", "1a", 0.4983, 0.7018, 0.1724], ["Cl", "1a", 0.5011, 0.5174, 0.9967], ["Cl", "1a", 0.5018, 0.0167, 0.9995], ["Cl", "1a", 0.5022, 0.2048, 0.8278], ["Cl", "1a", 0.5043, 0.7026, 0.8313], ["Cl", "1a", 0.5053, 0.3695, 0.6783], ["Cl", "1a", 0.5106, 0.2026, 0.1693], ["Cl", "1a", 0.5132, 0.8721, 0.6785], ["Cl", "1a", 0.5138, 0.3712, 0.3195], ["Cl", "1a", 0.7381, 0.78, 0.9997], ["Cl", "1a", 0.739, 0.2814, 0.9984], ["Cl", "1a", 0.7451, 0.4364, 0.1593], ["Cl", "1a", 0.7449, 0.938, 0.8372], ["Cl", "1a", 0.7484, 0.4368, 0.8363], ["Cl", "1a", 0.7484, 0.9363, 0.1589], ["Cl", "1a", 0.7544, 0.6347, 0.3443], ["Cl", "1a", 0.7567, 0.6384, 0.6654], ["Cl", "1a", 0.7581, 0.1367, 0.3368], ["Cl", "1a", 0.7592, 0.1373, 0.6618], ["Cl", "1a", 0.7628, 0.2913, 0.4979], ["Cl", "1a", 0.765, 0.7938, 0.5017], ["Cl", "1a", 0.9844, 0.7023, 0.8243], ["Cl", "1a", 0.9893, 0.2019, 0.1767], ["Cl", "1a", 0.9924, 0.3705, 0.3269], ["Cl", "1a", 0.9918, 0.8709, 0.6712], ["Cl", "1a", 0.9965, 0.1999, 0.8242], ["Cl", "1a", 0.9994, 0.3722, 0.6668]], "relaxed_in": "r²SCAN+U (U = 1.4 eV on Ti)", "starting_structure": "a calculated one from the Materials Project"}, "ground_state": {"method": "r²SCAN+U", "program": "our DFT code", "energy_above_hull_meV_per_atom": 0, "magnetic_order": "ferrimagnetic", "kind_of_order_is_decided_in_this_method": false}, "notes_on_the_results": {"notes": ["Part of Ti 3d lies far down, among the s bands, which pull its lower mark down to −7.2 eV, so that isn't given as a value.", "The highest energy at which K 3p holds most of the states is −14.43 eV, and the next band begins 8.15 eV above that.", "The remaining notes are on the crystal's structure and ground state.", "The crystal's relaxation began in space group Pnma with 64 atoms in the primitive cell, and didn't keep that symmetry.", "The magnetic order is undecided, since the lowest states are too close to rank with confidence.", "The gap depends on the order: in r²SCAN+U and on the same k-points, another state, with a net moment of 2.0 μB per formula unit, has a gap that is 0.08 eV narrower.", "Against the structure on which the magnetic orders were first compared, the lowest one's relaxation shifts atoms by up to 0.12 Å.", "The electrons with a U may settle in several states, and this is the lowest that a search found in this cell."]}, "run_times": {"this_property": ["Our DFT code, r²SCAN+U single point with density of states (64 atoms, 36 k-points, 120-point k-mesh for the density of states, spin-polarised): 51 min on 32 vCPUs (Intel Xeon)."]}}